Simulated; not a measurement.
{"material": "amorphous SiO₂/largely crystalline HfO₂ with an oxide layer of 75% Na and 25% Ga", "family": "dipole layers between amorphous silica and largely crystalline hafnia", "design": {"dopant": "Ga", "codopant": "Na", "share": 75}, "added_cations_1e14_per_cm2": {"Ga": 1.81, "Na": 5.44}, "method": "Learned potentials made this structure. NEP89 quenched the two films, and PET-MAD relaxed them, and then, with every mass set to 25 u, melted the middle of the stack at 5000 K, held it at 3200 K for 4.5 ps, cooled it to 1400 K in 9 ps and then to 100 K, and relaxed it. r²SCAN at 500 eV (PAW, Γ point, dipole correction) then relaxed it for up to 12 steps, towards 0.12 eV/Å. Atoms tagged 0 stayed where the potentials put them, and those tagged 2 moved as one body. The undoped stacks' and crystalline oxides' values were calculated beforehand in the DFT code, with the same PAW files. A threshold shift is the vacuum step of a blank, which is the same stack with a layer of HfO₂, less this stack's.", "check_against_measurements": "This method missed its check: for six elements, differences between mean shifts were 0.32 V off, where 0.25 was allowed and predicting no change gives 0.44. That supports a large change's direction, and not its size. The other quantities are unchecked. No measured shift was compared for Ga. No measured shift was compared for Na.", "limits": "There is no silicon channel, gate metal or fixed charge, and the layer was put at the interface by hand. The potentials have no explicit long-range electrostatics. PET-MAD's energies favour large dipoles more than r²SCAN's do, so it probably exaggerates differences between layers. The slab's free faces can set its gap. The melt's height is fixed by an assumed volume for each oxide, which the added thickness mostly repeats.", "note": "This is one small glass. Its step scatters from glass to glass by 0.6 to 1.2 V, depending on the layer, so only the mean of many is a prediction. A state's shares are as the DFT code divides it among the atoms, and another division would give other shares.", "zero_of_the_shifts": "The blank only adds HfO₂ to HfO₂, which should shift nothing, yet its vacuum step lies 0.26 ± 0.05 V from that of the stack with no layer, for an unknown cause. So the zero of these shifts is unsure by about that much, and those from the blank were mostly more negative than the measured ones.", "threshold_shift_of_all_cells_V": {"mean": -1.174, "standard_error": 0.081, "cells": 125, "mean_from_the_stack_with_no_layer": -0.91}, "r2SCAN": {"vacuum_step_hafnia_less_silica_eV": -0.443, "slab_gap_eV": 3.127, "highest_filled_state_shares": {"O": 0.95, "Si": 0.04, "Hf": 0.0, "Na": 0.01, "Ga": 0.0}, "lowest_empty_state_shares": {"O": 0.59, "Si": 0.08, "Hf": 0.13, "Na": 0.12, "Ga": 0.07}, "threshold_shift_V": -1.184, "largest_force_left_eV_per_angstrom": 0.074, "dopants": {"Ga": {"effective_coordination_number": 4.3, "oxygen_bond_angstrom": 1.875, "share_of_its_oxygens_on_Si": 0.56, "share_of_its_oxygens_on_Hf": 0.56}, "Na": {"effective_coordination_number": 4.3, "oxygen_bond_angstrom": 2.42, "share_of_its_oxygens_on_Si": 0.6, "share_of_its_oxygens_on_Hf": 0.6}}, "Si_O_Si_bridges": 41, "oxygens_on_one_Si": 14, "O_O_bonds": 0}, "structure_from_the_learned_potentials": {"cell_angstrom": [10.5, 10.5, 28.0], "elements": "O O O Si O Si Si Si O O O O O O Si O Si Si O O O O O O Si O Si O O Si Si Si O Si O O O Si Si O O O O O O O O Si O O O Si O Si O O O O O O Si O Si O Si O Si O Si O Si O O O O O O O Hf O O O O O O Hf Hf Hf O Hf O Hf O O Hf O O O O O O O O O O Hf O O Hf O O O O Hf O Hf Hf O O O O Hf O Hf O O Hf O O O Hf Hf O O Hf Hf Hf Hf O Hf Hf O O Hf O Na O Na Ga Ga O Na Na O O Na O Na", "tags": "10100011111111100111100011000101010111110011101110101110000000100111000011211211212212221111122212121121122211221111222221211221111121222221222111111111111111", "positions_angstrom": [[5.126, 9.036, 12.296], [4.009, 0.845, 5.648], [8.407, 0.041, 9.848], [4.506, 9.771, 5.763], [3.148, 3.468, 6.115], [2.521, 4.906, 6.711], [3.851, 2.383, 11.627], [9.841, 4.606, 9.658], [6.727, 0.588, 12.035], [5.985, 4.56, 8.702], [8.001, 6.047, 13.005], [9.771, 8.196, 13.048], [2.215, 2.586, 11.741], [7.958, 6.504, 8.715], [2.168, 6.572, 12.676], [4.399, 2.02, 8.008], [7.486, 9.611, 5.954], [5.276, 3.052, 8.984], [1.603, 7.868, 11.873], [6.552, 2.049, 9.27], [8.716, 2.369, 10.711], [7.993, 0.663, 5.813], [10.472, 0.589, 6.197], [8.596, 8.468, 5.54], [8.093, 1.595, 9.457], [4.168, 0.813, 11.362], [9.773, 7.464, 6.096], [3.448, 8.718, 5.051], [9.188, 4.302, 8.225], [5.469, 10.339, 11.323], [3.411, 1.947, 6.71], [6.438, 6.065, 9.18], [0.634, 7.739, 5.206], [10.081, 3.13, 13.999], [2.069, 1.305, 7.368], [0.185, 10.052, 11.302], [0.065, 3.983, 12.662], [9.862, 9.851, 9.91], [1.245, 3.852, 11.551], [8.75, 4.893, 10.787], [2.666, 6.396, 6.003], [0.243, 10.16, 8.593], [9.338, 8.305, 10.073], [3.076, 4.527, 15.385], [6.842, 3.792, 12.348], [9.349, 5.873, 6.023], [5.74, 9.736, 9.815], [0.585, 9.017, 12.515], [0.019, 6.091, 9.514], [8.902, 1.745, 8.091], [4.466, 3.237, 10.404], [9.834, 4.478, 6.736], [2.094, 5.264, 11.694], [7.51, 5.133, 11.764], [0.591, 3.7, 10.096], [1.863, 9.152, 6.892], [10.144, 7.732, 7.672], [6.03, 9.548, 5.181], [9.42, 3.087, 5.931], [0.948, 4.583, 6.885], [9.185, 1.55, 6.491], [3.348, 5.159, 8.069], [4.558, 8.178, 13.566], [7.209, 9.273, 7.517], [2.166, 7.961, 5.777], [4.232, 2.893, 13.124], [9.412, 7.15, 8.97], [6.466, 6.046, 10.845], [1.078, 0.036, 7.253], [4.611, 9.432, 7.36], [5.838, 8.989, 8.315], [5.655, 7.423, 8.703], [3.647, 6.806, 16.846], [8.983, 5.668, 18.144], [1.735, 4.273, 22.896], [1.208, 9.82, 13.752], [10.482, 10.276, 16.354], [4.174, 0.764, 22.946], [1.949, 9.762, 15.725], [0.57, 4.078, 19.182], [1.77, 2.526, 20.94], [8.674, 2.766, 17.656], [1.734, 0.773, 22.893], [6.986, 7.767, 22.897], [0.928, 2.354, 14.418], [5.611, 4.267, 21.423], [0.363, 4.27, 21.421], [8.28, 6.016, 22.521], [8.234, 8.11, 18.288], [6.939, 2.402, 18.667], [3.552, 2.481, 18.189], [10.13, 7.42, 17.55], [5.744, 9.576, 17.11], [4.176, 4.266, 22.947], [5.611, 0.765, 21.424], [9.424, 0.769, 22.949], [9.057, 7.286, 15.684], [1.772, 9.518, 20.939], [8.158, 0.528, 18.64], [9.427, 4.268, 22.946], [0.587, 0.885, 19.259], [1.295, 7.995, 16.235], [9.743, 2.521, 21.131], [9.692, 4.332, 15.058], [6.263, 4.3, 19.133], [8.278, 9.516, 22.522], [9.748, 9.521, 21.133], [4.495, 2.516, 21.133], [6.889, 9.46, 18.834], [0.78, 5.716, 16.896], [7.021, 6.018, 20.938], [9.746, 6.018, 21.127], [3.735, 6.852, 12.984], [5.256, 7.739, 16.341], [5.806, 7.738, 19.285], [10.102, 4.208, 17.353], [8.277, 2.518, 22.524], [4.496, 9.515, 21.131], [7.022, 9.512, 20.94], [6.986, 4.27, 22.893], [1.736, 7.766, 22.89], [2.844, 2.765, 14.604], [1.772, 6.014, 20.934], [9.62, 6.41, 14.162], [2.912, 10.058, 17.482], [4.496, 6.016, 21.13], [0.36, 0.771, 21.423], [5.935, 2.235, 17.013], [8.893, 2.066, 13.668], [6.299, 6.215, 16.983], [9.865, 0.998, 17.729], [1.769, 2.505, 18.909], [9.428, 7.766, 22.943], [5.644, 0.756, 19.233], [0.363, 7.767, 21.418], [5.614, 7.765, 21.424], [3.027, 6.015, 22.519], [3.026, 2.517, 22.522], [4.176, 7.765, 22.947], [7.138, 6.188, 18.768], [3.028, 9.514, 22.521], [7.02, 2.516, 20.941], [6.983, 0.766, 22.893], [4.449, 0.87, 17.357], [0.73, 2.47, 17.138], [2.393, 6.425, 9.488], [0.418, 7.82, 19.239], [7.654, 8.175, 11.9], [7.712, 2.157, 12.232], [2.205, 6.233, 15.878], [1.311, 6.33, 14.04], [4.613, 4.468, 17.347], [9.334, 10.274, 14.425], [5.781, 7.501, 14.392], [3.718, 8.867, 14.77], [5.26, 4.978, 13.765], [3.414, 1.181, 15.56], [2.609, 8.426, 19.044]]}, "structure_after_r2SCAN": {"cell_angstrom": [10.5, 10.5, 28.0], "elements": "O O O Si O Si Si Si O O O O O O Si O Si Si O O O O O O Si O Si O O Si Si Si O Si O O O Si Si O O O O O O O O Si O O O Si O Si O O O O O O Si O Si O Si O Si O Si O Si O O O O O O O Hf O O O O O O Hf Hf Hf O Hf O Hf O O Hf O O O O O O O O O O Hf O O Hf O O O O Hf O Hf Hf O O O O Hf O Hf O O Hf O O O Hf Hf O O Hf Hf Hf Hf O Hf Hf O O Hf O Na O Na Ga Ga O Na Na O O Na O Na", "tags": "10100011111111100111100011000101010111110011101110101110000000100111000011211211212212221111122212121121122211221111222221211221111121222221222111111111111111", "positions_angstrom": [[5.224, 9.013, 12.23], [4.009, 0.845, 5.648], [8.417, 0.041, 9.86], [4.506, 9.771, 5.763], [3.148, 3.468, 6.115], [2.521, 4.906, 6.711], [3.893, 2.342, 11.569], [9.868, 4.594, 9.642], [6.721, 0.629, 11.997], [5.994, 4.569, 8.671], [8.103, 6.044, 12.956], [9.928, 8.148, 12.964], [2.264, 2.569, 11.696], [7.963, 6.509, 8.687], [2.285, 6.538, 12.539], [4.399, 2.02, 8.008], [7.486, 9.611, 5.954], [5.294, 3.063, 8.959], [1.728, 7.835, 11.723], [6.566, 2.056, 9.244], [8.735, 2.37, 10.695], [7.993, 0.663, 5.813], [10.472, 0.589, 6.197], [8.596, 8.468, 5.54], [8.098, 1.592, 9.456], [4.168, 0.772, 11.282], [9.773, 7.464, 6.096], [3.448, 8.718, 5.051], [9.188, 4.302, 8.225], [5.499, 10.339, 11.283], [3.411, 1.947, 6.71], [6.45, 6.068, 9.168], [0.634, 7.739, 5.206], [10.158, 3.104, 13.898], [2.069, 1.305, 7.368], [0.243, 10.04, 11.263], [0.139, 3.989, 12.58], [9.867, 9.847, 9.908], [1.31, 3.841, 11.464], [8.773, 4.873, 10.758], [2.666, 6.396, 6.003], [0.243, 10.16, 8.593], [9.339, 8.301, 10.07], [3.21, 4.44, 15.239], [6.87, 3.813, 12.33], [9.349, 5.873, 6.023], [5.764, 9.754, 9.776], [0.725, 8.971, 12.417], [0.03, 6.088, 9.504], [8.902, 1.745, 8.091], [4.5, 3.237, 10.378], [9.834, 4.478, 6.736], [2.177, 5.237, 11.556], [7.549, 5.145, 11.74], [0.626, 3.672, 10.023], [1.863, 9.152, 6.892], [10.144, 7.732, 7.672], [6.03, 9.548, 5.181], [9.42, 3.087, 5.931], [0.948, 4.583, 6.885], [9.185, 1.55, 6.491], [3.348, 5.159, 8.069], [4.683, 8.101, 13.463], [7.209, 9.273, 7.517], [2.166, 7.961, 5.777], [4.316, 2.801, 13.061], [9.413, 7.145, 8.971], [6.503, 6.05, 10.827], [1.078, 0.036, 7.253], [4.611, 9.432, 7.36], [5.838, 8.989, 8.315], [5.655, 7.423, 8.703], [3.85, 6.685, 16.685], [9.19, 5.569, 18.004], [1.976, 4.14, 22.706], [1.405, 9.766, 13.623], [10.662, 10.171, 16.208], [4.415, 0.63, 22.756], [2.128, 9.682, 15.612], [0.816, 3.962, 19.01], [2.011, 2.393, 20.749], [8.88, 2.673, 17.507], [1.975, 0.64, 22.702], [7.228, 7.634, 22.707], [0.978, 2.274, 14.283], [5.853, 4.134, 21.233], [0.604, 4.136, 21.23], [8.521, 5.883, 22.33], [8.427, 7.992, 18.123], [7.139, 2.277, 18.474], [3.785, 2.37, 18.02], [10.316, 7.332, 17.405], [5.937, 9.461, 16.926], [4.418, 4.132, 22.757], [5.852, 0.632, 21.234], [9.666, 0.635, 22.758], [9.212, 7.267, 15.557], [2.013, 9.384, 20.748], [8.358, 0.41, 18.445], [9.668, 4.134, 22.756], [0.799, 0.765, 19.07], [1.51, 7.906, 16.12], [9.984, 2.387, 20.94], [9.797, 4.291, 14.967], [6.46, 4.17, 18.951], [8.519, 9.382, 22.332], [9.989, 9.388, 20.943], [4.736, 2.382, 20.943], [7.093, 9.344, 18.653], [0.937, 5.624, 16.702], [7.263, 5.885, 20.747], [9.987, 5.885, 20.937], [3.853, 6.802, 12.844], [5.469, 7.602, 16.211], [6.006, 7.61, 19.075], [10.306, 4.111, 17.231], [8.518, 2.384, 22.333], [4.738, 9.381, 20.94], [7.264, 9.379, 20.749], [7.227, 4.136, 22.703], [1.977, 7.633, 22.7], [2.9, 2.671, 14.502], [2.014, 5.881, 20.744], [9.758, 6.355, 14.066], [3.096, 9.991, 17.364], [4.738, 5.882, 20.94], [0.602, 0.638, 21.233], [6.161, 2.093, 16.805], [8.946, 2.066, 13.592], [6.505, 6.054, 16.791], [10.067, 0.912, 17.565], [1.998, 2.374, 18.726], [9.669, 7.633, 22.753], [5.846, 0.634, 19.039], [0.605, 7.634, 21.228], [5.856, 7.632, 21.233], [3.269, 5.882, 22.329], [3.268, 2.384, 22.332], [4.418, 7.632, 22.757], [7.333, 6.056, 18.589], [3.269, 9.381, 22.331], [7.261, 2.383, 20.75], [7.225, 0.633, 22.703], [4.662, 0.755, 17.17], [0.952, 2.375, 16.964], [2.386, 6.503, 9.422], [0.638, 7.704, 19.066], [7.716, 8.173, 11.994], [7.72, 2.175, 12.212], [2.376, 6.167, 15.736], [1.451, 6.288, 13.908], [4.795, 4.354, 17.205], [9.577, 10.349, 14.244], [5.918, 7.394, 14.242], [3.867, 8.778, 14.677], [5.339, 4.878, 13.782], [3.538, 1.09, 15.41], [2.822, 8.281, 18.85]]}, "run_times": ["melt and quench of 2 cells with the learned potential PET-MAD, 64 runs (158 atoms): 2,685 to 6,241 s each on 4 vCPUs (AMD EPYC, Intel Xeon).", "r²SCAN relaxation, 125 runs (158 atoms): 138 to 780 s each on 16 vCPUs (AMD EPYC, Intel Xeon).", "HSE06 single point, 4 runs (158 atoms): 514 to 1,085 s each on 16 vCPUs (AMD EPYC, Intel Xeon)."]}